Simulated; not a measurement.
{"title": "Oxidant's insertion, on hydroxylated α-Al₂O₃(0001), with 15.3 bridging OH per nm²: first AlMe₂Cl monomer binds at O–H and loses Me as CH₄; and in this step H₂O₂ puts one oxygen into the grafted atom's bond to Me", "sort": "oxidant's insertion", "process": "Steps of this sort occur in a co-reactant's half-cycle of atomic layer deposition. These molecules and this surface are one of many combinations that were calculated for comparison, and need not be a working process.", "equation": "O–AlMeCl* + H₂O₂ → O–AlCl(OMe)* + H₂O", "notation": "A star marks what is bound to the surface. The atoms before a grafted atom count the surface's hydrogens that its ligands have taken, and it may be bonded to more. Me is methyl.", "surface": "hydroxylated α-Al₂O₃(0001), with 15.3 bridging OH per nm², carrying the product of O–H* + AlMe₂Cl → O–AlMeCl* + CH₄. Its Al atom is bonded to one O and two OH of the face's own", "molecules": ["AlMe₂Cl, chlorodimethylaluminium (DMAC)", "H₂O₂, hydrogen peroxide"], "series": [{"series": "on several surfaces: first AlMe₂Cl monomer binds at X–H and loses Me as CH₄; and in this step H₂O₂ puts one oxygen into the grafted atom's bond to Me", "what_changes": "the surface", "here": "hydroxylated α-Al₂O₃(0001), with 15.3 bridging OH per nm²"}, {"series": "on hydroxylated α-Al₂O₃(0001), with 15.3 bridging OH per nm²: first a precursor of Al binds at O–H and loses Me as CH₄; and in this step H₂O₂ puts one oxygen into the grafted atom's bond to Me", "what_changes": "the rest of the precursor", "here": "AlMe₂Cl monomer"}, {"series": "on hydroxylated α-Al₂O₃(0001), with 15.3 bridging OH per nm²: first AlMe₂Cl monomer binds at O–H and loses Me as CH₄; and in this step a molecule puts one oxygen into the grafted atom's bond to Me", "what_changes": "the molecule", "here": "H₂O₂"}], "method": {"slab": "The slab was cut from the bulk crystal, with 4 Al–O₃–Al layers, of which the lowest is held. Each outer Al was replaced by three H. Its back is bare and relaxed. The cell has r²SCAN+rVV10's own lattice constants. For this record DFT relaxed all but the 35 held atoms of the slab's 159 (Al₅₀CH₂₃O₈₄Cl), in a periodic cell of 12.58 by 12.58 Å at 120° (1.37 nm²) that is 22.5 Å high. Any DFT that went into making the slab beforehand, as for its lattice constants, was done in our DFT code, another plane-wave PAW code.", "dft": "Plane-wave PAW DFT in VASP 6.6.1, with a cutoff of 500 eV, the Γ point alone, Gaussian smearing of 0.01 eV and a dipole correction. Each gas is one molecule in a box, at the same cutoff. The PAW datasets are VASP's Al, C_GW_new, Cl_h, H_GW and O_GW_new, whose projectors are applied in real space on slabs. Structures were converged on r²SCAN+rVV10's own forces, to 0.03 eV/Å unless a doubt says otherwise, by our optimiser, in which a learned potential only chooses the next point. Each energy is then a single point from a fresh start, with its total moment held at a whole number. Where a closed shell on a slab had orbitals that polarise easily, or a narrow gap, a start with opposed moments was tried too, and a triplet if that won, if the gap was narrow or, in r²SCAN+rVV10, if one atom had filled and empty levels close together. A molecule with a small gap was tried at other total moments. Other methods began from r²SCAN+rVV10's moments, and on a slab kept an open shell's total. The lowest state is given, and that search can miss a lower one. The values in HSE06-D3(BJ), rev-vdW-DF2 and RPBE are such single points on r²SCAN+rVV10's structures, and not those methods' own minima or saddles. RPBE has no dispersion term, so can put a state that dispersion binds, as it does a large adsorbed molecule, far too high. Short launches in RPBE start each run, seed its spins, and print the charges of r²SCAN+rVV10's orbitals, which they then hold still. Their energies and forces, of which VASP can warn, aren't used.", "search": "Paths were searched with the potential PET-MAD (PET-MAD-S 1.6, learned from r²SCAN without spin), with D3(BJ) added. From 1 choice of reacting atoms it relaxed 160 poses with the bonds half made, tried to climb from 32 of them to saddles, and drove the bonds from 52 other starts, and found 0 paths. A second learned potential made 169 further searches for saddles and relaxed 200 poses of the adsorbed gas. The path that is given began as the second potential's proposal. 3 of the lowest paths were then tried in DFT. The record gives one that runs downhill from the gas if there is one, and otherwise the lowest, preferring those without side reactions. Each saddle has a negative curvature in DFT, and was followed down on both sides. A lower path, or another reaction altogether, may exist. Any barrier between the gas and the path's start wasn't searched for in DFT.", "zero_point_terms": "They are harmonic, from the vibrations of 15 atoms at and around the reacting bonds, with all the others held. Each is for r²SCAN+rVV10's own states, and needn't suit a method whose value is between others. DFT's are from central differences of 0.03 Å, which soften the turning of an X–H, so that a free H₂'s or HF's reads up to about 200i cm⁻¹. "}, "known_errors": ["This sort of step hasn't been checked against measurements. Where 17 of our saddles' energies from the gas were set against experiments, mostly for small molecules on silicon and metals, r²SCAN+rVV10 was off by 0.38 eV on average (70% of their mean size), and too low in 16. On the same structures the error was 0.30 eV (55%) in rev-vdW-DF2, 0.28 eV (51%) in RPBE. These checks, and any counts of repeated searches, are from calculations in our DFT code, another code. On our DFT code's structures for 81 cases, VASP's barriers and energies differed from that code's by a mean 0.016 eV in r²SCAN+rVV10 (1.4% of their mean size), by 0.009 eV or less in HSE06-D3(BJ) and RPBE (under 1%), and by 0.031 eV in rev-vdW-DF2 (3%). In the 38 quickest of 64 cases that were repeated whole, r²SCAN+rVV10's values differed by a median 0.013 eV (1%). But three of those searches ended with another path or site, and had values up to fourfold, or 1.5 eV, apart.", "In 97 random steps of this kind, searched with one potential, a second search with twice the tries found a path more than 0.1 eV lower, or one with no barrier, in 16, where barriers averaged 0.9 eV. Three slower ones hadn't ended, and neither search can find a mechanism that wasn't among its routes.", "In our DFT code, a finer k-mesh moved barriers and reaction energies by under 0.01 eV on average (under 1%), and by 0.17 eV at most.", "Energies are electronic ones, extrapolated to no smearing, with no zero-point, thermal or entropy terms and no spin–orbit coupling. They hold for this slab and coverage, and the slab's size wasn't varied for this case."], "doubts": ["Some of these results are doubtful; see the notes after them."], "reacting_bonds": {"site_and_mechanism": "with the oxygen entering the bond", "bonds_to_form": ["Al154–O160", "C155–O160", "H162–O161"], "bonds_to_break": ["Al154–C155", "O160–O161", "O160–H162"]}, "outcome": "One saddle was found on the path. The path's largest rise is from the path's end to the products apart.", "values": [{"quantity": "barrier", "definition": "The energy of the saddle less that of the adsorbed complex. The path itself starts 0.16 eV above the latter, and no barrier between those two was calculated.", "eV": {"r²SCAN+rVV10": 0.51, "HSE06-D3(BJ)": 0.94, "rev-vdW-DF2": 0.41, "RPBE": 0.47}, "agreement": "The slab's 3 methods with dispersion span 0.53 eV, or 104% of r²SCAN+rVV10's value.", "zero_point_term_to_add_eV": {"r²SCAN+rVV10": -0.04}}, {"quantity": "saddle's energy from the gas", "definition": "The energy of the saddle less that of the reactants apart. It's negative where the saddle lies below the gas's level.", "eV": {"r²SCAN+rVV10": -0.36, "HSE06-D3(BJ)": 0.25, "rev-vdW-DF2": -0.37, "RPBE": 0.39}, "agreement": "The slab's 3 methods with dispersion disagree on the sign, and span 0.62 eV, or 172% of r²SCAN+rVV10's value. RPBE, without dispersion, has the opposite sign to r²SCAN+rVV10.", "zero_point_term_to_add_eV": {"r²SCAN+rVV10": 0.04}}, {"quantity": "reverse barrier", "definition": "The energy of the saddle less that of the path's end.", "eV": {"r²SCAN+rVV10": 4.5, "HSE06-D3(BJ)": 4.99, "rev-vdW-DF2": 4.26, "RPBE": 4.44}, "agreement": "The slab's 3 methods with dispersion span 0.73 eV, or 16% of r²SCAN+rVV10's value.", "zero_point_term_to_add_eV": {"r²SCAN+rVV10": -0.1}}, {"quantity": "largest rise", "definition": "Each method's own largest rise from one state to a later one, between the reactants and the products, among the states that it calculated. In r²SCAN+rVV10 it's from the path's end to the products apart.", "eV": {"r²SCAN+rVV10": 0.64, "HSE06-D3(BJ)": 0.94, "rev-vdW-DF2": 0.58, "RPBE": 0.47}, "agreement": "The slab's 3 methods with dispersion span 0.36 eV, or 56% of r²SCAN+rVV10's value.", "zero_point_term_to_add_eV": {"r²SCAN+rVV10": -0.09}}, {"quantity": "adsorption energy", "definition": "The energy of the adsorbed complex less that of the reactants apart. It's negative where the gas binds, before it reacts. Only places near the reacting sites were searched.", "eV": {"r²SCAN+rVV10": -0.87, "HSE06-D3(BJ)": -0.69, "rev-vdW-DF2": -0.78, "RPBE": -0.08}, "agreement": "The slab's 3 methods with dispersion agree on the sign, and span 0.18 eV, or 21% of r²SCAN+rVV10's value. RPBE, without dispersion, has the same sign as r²SCAN+rVV10.", "zero_point_term_to_add_eV": {"r²SCAN+rVV10": 0.08}}, {"quantity": "reaction energy", "definition": "The energy of the products apart less that of the reactants apart. It's negative where the step releases energy. The surface after was relaxed from this path's end, and may not be in its lowest form.", "eV": {"r²SCAN+rVV10": -4.22, "HSE06-D3(BJ)": -4.16, "rev-vdW-DF2": -4.05, "RPBE": -3.83}, "agreement": "The slab's 3 methods with dispersion agree on the sign, and span 0.17 eV, or 4% of r²SCAN+rVV10's value. RPBE, without dispersion, has the same sign as r²SCAN+rVV10.", "zero_point_term_to_add_eV": {"r²SCAN+rVV10": 0.05}}, {"quantity": "reaction energy before anything leaves", "definition": "The energy of the path's end less that of the reactants apart.", "eV": {"r²SCAN+rVV10": -4.86, "HSE06-D3(BJ)": -4.75, "rev-vdW-DF2": -4.63, "RPBE": -4.04}, "agreement": "The slab's 3 methods with dispersion agree on the sign, and span 0.23 eV, or 5% of r²SCAN+rVV10's value. RPBE, without dispersion, has the same sign as r²SCAN+rVV10.", "zero_point_term_to_add_eV": {"r²SCAN+rVV10": 0.14}}, {"quantity": "desorption energy of what leaves", "definition": "The energy of the products apart less that of the path's end. It includes the surface's relaxation afterwards, and no barrier to it was searched for.", "eV": {"r²SCAN+rVV10": 0.64, "HSE06-D3(BJ)": 0.59, "rev-vdW-DF2": 0.58, "RPBE": 0.21}, "agreement": "The slab's 3 methods with dispersion agree on the sign, and span 0.06 eV, or 9% of r²SCAN+rVV10's value. RPBE, without dispersion, has the same sign as r²SCAN+rVV10.", "zero_point_term_to_add_eV": {"r²SCAN+rVV10": -0.09}}], "rate_constants": {"about": "log₁₀ of rates in s⁻¹ over one saddle at one site, by harmonic transition-state theory. Each takes its method's energies, and r²SCAN+rVV10's quantum vibrations of the atoms that the zero-point terms cover, with those under 50 cm⁻¹ raised to that. The spread is that of the methods with dispersion. It isn't the whole error, since tunnelling, other paths, anharmonic motion and the other atoms' entropy are left out. None is given where a barrier is too low for the theory, or from a molecule that the method binds by under 3kT. They haven't been checked against measurements, and aren't rates of growth or etching.", "tables": [{"of": "From the gas over the saddle. It's for a free site and an ideal gas at 1 Torr, and holds while adsorbed molecules mostly desorb again. None is given where they would mostly fill the site.", "rates": [{"celsius": 100, "log10_per_second": {"r²SCAN+rVV10": 4.9, "HSE06-D3(BJ)": -3.3, "rev-vdW-DF2": null, "RPBE": -5.4}}, {"celsius": 200, "log10_per_second": {"r²SCAN+rVV10": 3.9, "HSE06-D3(BJ)": -2.5, "rev-vdW-DF2": 4.1, "RPBE": -4.1}, "spread_in_decades": 6.6}, {"celsius": 300, "log10_per_second": {"r²SCAN+rVV10": 3.4, "HSE06-D3(BJ)": -2.0, "rev-vdW-DF2": 3.5, "RPBE": -3.3}, "spread_in_decades": 5.5}, {"celsius": 400, "log10_per_second": {"r²SCAN+rVV10": 3.0, "HSE06-D3(BJ)": -1.5, "rev-vdW-DF2": 3.1, "RPBE": -2.7}, "spread_in_decades": 4.6}]}, {"of": "From the adsorbed complex over the saddle. The molecule can desorb instead, so this doesn't rank gases by how readily they react. Another stretch of the step rises by more than this barrier, so the whole step can be slower.", "rates": [{"celsius": 100, "log10_per_second": {"r²SCAN+rVV10": 6.1, "HSE06-D3(BJ)": 0.3, "rev-vdW-DF2": 7.4, "RPBE": null}, "spread_in_decades": 7.1}, {"celsius": 200, "log10_per_second": {"r²SCAN+rVV10": 7.5, "HSE06-D3(BJ)": 2.9, "rev-vdW-DF2": 8.5, "RPBE": null}, "spread_in_decades": 5.6}, {"celsius": 300, "log10_per_second": {"r²SCAN+rVV10": 8.4, "HSE06-D3(BJ)": 4.6, "rev-vdW-DF2": 9.3, "RPBE": null}, "spread_in_decades": 4.7}, {"celsius": 400, "log10_per_second": {"r²SCAN+rVV10": 9.1, "HSE06-D3(BJ)": 5.9, "rev-vdW-DF2": 9.8, "RPBE": null}, "spread_in_decades": 3.9}]}, {"of": "Backwards from the path's end over the saddle. The molecule can desorb instead, so this doesn't rank gases by how readily they react.", "rates": [{"celsius": 100, "log10_per_second": {"r²SCAN+rVV10": -48.0, "HSE06-D3(BJ)": -54.6, "rev-vdW-DF2": -44.7, "RPBE": -47.1}, "spread_in_decades": 9.9}, {"celsius": 200, "log10_per_second": {"r²SCAN+rVV10": -35.4, "HSE06-D3(BJ)": -40.6, "rev-vdW-DF2": -32.8, "RPBE": null}, "spread_in_decades": 7.8}, {"celsius": 300, "log10_per_second": {"r²SCAN+rVV10": -27.2, "HSE06-D3(BJ)": -31.5, "rev-vdW-DF2": -25.1, "RPBE": null}, "spread_in_decades": 6.4}, {"celsius": 400, "log10_per_second": {"r²SCAN+rVV10": -21.4, "HSE06-D3(BJ)": -25.1, "rev-vdW-DF2": -19.6, "RPBE": null}, "spread_in_decades": 5.5}]}]}, "notes": ["A separate search over sites and conformers found no product of this equation alone that lies more than 0.05 eV below this path's.", "HSE06-D3(BJ)'s exact exchange is on VASP's coarser grid (PRECFOCK = Fast). "], "states": {"about": "All of these are r²SCAN+rVV10's, unless a key names another method. An atom's number is its place in the cell, and a bonded neighbour is any atom within about 1.3 times the sum of the covalent radii, which at a saddle can be a mere contact. Energies count from the surface before the step, with any arriving gas far away. An imaginary wavenumber is from DFT's curvature along a direction that the optimiser's model gave, so its size is roughly a lower limit. Stiff vibrations are the harmonic ones above 1300 cm⁻¹, of the atoms around the reacting bonds alone. An atom's moment is that within its Voronoi cell. A slab's gap and edges are those of the whole thin slab at its k-points, surface states and underside included, so they aren't the material's own. Where a molecule has no bound empty level, its LUMO is a state of its box. The dipole is the whole cell's, and is positive where its positive end is on top. Bader's charges are from VASP's smooth valence density, in basins that critic2 found, and in tests lay up to 0.23 e from those of our DFT code (about 6% of Si's, and 10% of H's). ", "in_order": [{"state": "the surface before the step", "is": "a minimum", "lengths_Å": {"Al154–C155": 2.0}, "stiff_vibrations_per_cm": [1448, 1455, 2961, 3031, 3063, 3565, 3720], "bonded_neighbours_Å": {"Al154": "O128 1.74, O116 1.92, O124 2.05, C155 2.00, Cl159 2.38", "C155": "H156 1.10, H158 1.10, H157 1.10, Al154 2.00"}, "bader_charges_e": {"Al154": 2.43, "C155": -0.59}, "gap_eV": {"r²SCAN+rVV10": 4.96, "HSE06-D3(BJ)": 5.56}, "band_edges_from_the_vacuum_eV": {"r²SCAN+rVV10": {"highest_filled": -6.27, "lowest_empty": -1.31}, "HSE06-D3(BJ)": {"highest_filled": -6.87, "lowest_empty": -1.31}}, "dipole_e_Å": -0.02}, {"state": "the arriving gas", "is": "a molecule of H₂O₂", "lengths_Å": {"H162–O161": 1.88, "O160–O161": 1.45, "O160–H162": 0.97}, "stiff_vibrations_per_cm": [1327, 1430, 3727, 3729], "bonded_neighbours_Å": {"O160": "H162 0.97, O161 1.45", "O161": "H163 0.97, O160 1.45", "H162": "O160 0.97"}, "bader_charges_e": {"O160": -0.61, "O161": -0.62, "H162": 0.61}, "homo_lumo_gap_eV": {"r²SCAN+rVV10": 5.93, "HSE06-D3(BJ)": 7.35}}, {"state": "the adsorbed complex", "is": "a minimum off the path, the lowest that was found with the gas whole, which may lie at another site", "energy_eV": -0.87, "lengths_Å": {"H162–O161": 1.9, "O160–O161": 1.46, "O160–H162": 1.01, "O160–Al154": 2.28, "H162–O131": 1.55}, "bonded_neighbours_Å": {"O131": "H153 0.98, Al112 1.84, Al103 1.95", "Al154": "O128 1.77, O124 2.02, O116 2.05, O160 2.28, C155 2.02, Cl159 2.39", "O160": "H162 1.01, O161 1.46, Al154 2.28", "O161": "H163 0.99, O160 1.46", "H162": "O160 1.01"}, "bader_charges_e": {"O131": -1.51, "Al154": 2.45, "O160": -0.75, "O161": -0.67, "H162": 0.67, "sum over the atoms from the gas": -0.1}, "gap_eV": {"r²SCAN+rVV10": 4.65, "HSE06-D3(BJ)": 5.41}, "dipole_e_Å": -0.12}, {"state": "the path's start", "is": "a minimum", "energy_eV": -0.71, "lengths_Å": {"Al154–O160": 2.48, "C155–O160": 2.73, "H162–O161": 1.9, "Al154–C155": 2.02, "O160–O161": 1.47, "O160–H162": 0.98}}, {"state": "the saddle", "is": "a saddle", "energy_eV": -0.36, "lengths_Å": {"Al154–O160": 1.9, "C155–O160": 2.25, "H162–O161": 2.01, "Al154–C155": 2.25, "O160–O161": 1.81, "O160–H162": 0.97}, "angles_deg": {"C155–Al154–O160": 65, "O161–O160–Al154": 118, "H162–O160–Al154": 105, "Al154–C155–O160": 50, "O161–O160–C155": 169, "H162–O160–C155": 83, "O160–O161–H162": 29, "O160–H162–O161": 64}, "imaginary_wavenumber_per_cm": 315, "bonded_neighbours_Å": {"Al154": "O128 1.76, O160 1.90, O116 1.92, O124 1.99, C155 2.25, Cl159 2.39", "C155": "H158 1.09, H157 1.09, H156 1.10, Al154 2.25", "O160": "H162 0.97, Al154 1.90", "O161": "H163 0.97", "H162": "O160 0.97"}, "bader_charges_e": {"Al154": 2.48, "C155": -0.36, "O160": -0.94, "O161": -0.86, "H162": 0.67}, "moments_muB": {"cell": 0.0, "O161": 0.19, "C155": -0.14}, "gap_eV": {"r²SCAN+rVV10": 2.46, "HSE06-D3(BJ)": 3.41}, "dipole_e_Å": -0.03}, {"state": "the path's end", "is": "a minimum", "energy_eV": -4.86, "lengths_Å": {"Al154–O160": 1.78, "C155–O160": 1.41, "H162–O161": 0.97, "Al154–C155": 2.91, "O160–O161": 4.34, "O160–H162": 3.82}, "bonded_neighbours_Å": {"Al154": "O128 1.73, O160 1.78, O116 1.93, O124 1.97, Cl159 2.33", "C155": "H158 1.10, H157 1.10, H156 1.10, O160 1.41", "O160": "C155 1.41, Al154 1.78", "O161": "H162 0.97, H163 0.98", "H162": "O161 0.97"}, "bader_charges_e": {"Al154": 2.48, "C155": 0.64, "O160": -1.37, "O161": -1.3, "H162": 0.64}, "gap_eV": {"r²SCAN+rVV10": 5.21, "HSE06-D3(BJ)": 6.03}, "dipole_e_Å": 0.03}, {"state": "the surface after the step", "is": "a minimum", "lengths_Å": {"Al154–O160": 1.78, "C155–O160": 1.41, "Al154–C155": 2.91}, "stiff_vibrations_per_cm": [1471, 1479, 1491, 2968, 3026, 3044, 3570, 3603], "bonded_neighbours_Å": {"Al154": "O128 1.73, O160 1.78, O116 1.93, O124 1.98, Cl159 2.31", "C155": "H158 1.10, H157 1.10, H156 1.10, O160 1.41", "O160": "C155 1.41, Al154 1.78"}, "bader_charges_e": {"Al154": 2.48, "C155": 0.6, "O160": -1.37}, "gap_eV": {"r²SCAN+rVV10": 5.15, "HSE06-D3(BJ)": 5.94}, "band_edges_from_the_vacuum_eV": {"r²SCAN+rVV10": {"highest_filled": -6.29, "lowest_empty": -1.14}, "HSE06-D3(BJ)": {"highest_filled": -7.09, "lowest_empty": -1.15}}, "dipole_e_Å": 0.13}, {"state": "the leaving gas", "is": "a molecule of H₂O", "lengths_Å": {"H162–O161": 0.96}, "stiff_vibrations_per_cm": [1633, 3775, 3877], "bonded_neighbours_Å": {"O161": "H163 0.96, H162 0.96", "H162": "O161 0.96"}, "bader_charges_e": {"O161": -1.23, "H162": 0.61}, "homo_lumo_gap_eV": {"r²SCAN+rVV10": 7.2, "HSE06-D3(BJ)": 7.96}}]}, "structures": {"about": "Positions in Å of the reacting groups and the atoms that hold them, with the vacuum along +z. The slab is periodic in its plane, so two bonded atoms may be printed a cell apart. The minima and saddles are r²SCAN+rVV10's.", "the path's start": "O116 5.98 5.23 12.77; O124 4.23 7.33 12.67; O128 3.22 4.68 12.58; Al154 4.26 5.59 13.67; C155 3.05 6.35 15.12; H156 2.16 5.70 15.21; H157 2.69 7.38 15.00; H158 3.49 6.31 16.12; Cl159 5.04 3.92 15.23; O160 5.74 6.85 15.20; O161 7.19 6.98 15.03; H162 5.70 6.04 15.75; H163 7.14 7.36 14.11", "the saddle": "O116 6.01 5.16 12.73; O124 4.20 7.29 12.68; O128 3.22 4.71 12.60; Al154 4.36 5.55 13.64; C155 3.03 6.43 15.24; H156 2.33 5.62 14.99; H157 2.67 7.42 14.98; H158 3.24 6.36 16.30; Cl159 4.67 3.75 15.19; O160 5.26 6.58 14.96; O161 7.07 6.50 15.00; H162 5.27 6.03 15.76; H163 7.10 7.18 14.31", "the path's end": "O116 5.99 5.24 12.73; O124 4.24 7.31 12.63; O128 3.21 4.65 12.60; Al154 4.29 5.58 13.57; C155 2.95 6.28 16.06; H156 2.49 5.28 16.14; H157 2.21 7.03 16.36; H158 3.78 6.30 16.77; Cl159 5.19 4.24 15.25; O160 3.38 6.56 14.75; O161 7.70 6.69 15.05; H162 7.09 6.07 15.47; H163 7.17 7.15 14.37"}, "notes_on_the_results": {"doubts": ["The single point of the saddle has a force of 0.15 eV/Å, where the run that made its structure had 0.02. That run had no spin, and the single point has moments."]}, "run_times": ["search for the lowest product with the learned potential PET-MAD and D3(BJ), 2 runs (163 to 164 atoms): 648 to 659 s each on 16 vCPUs (AMD EPYC).", "first guesses at the step's saddles with the learned potential PET-MAD and D3(BJ), 2 runs (163 to 164 atoms): 427 to 670 s each on 16 vCPUs (AMD EPYC).", "relaxations with a learned potential, and not DFT, 3 runs (159 to 163 atoms): 37 to 48 s each on one shared H100.", "checks of the proposed structures with the learned potential PET-MAD and D3(BJ), 3 runs (163 to 164 atoms): 55 to 159 s each on 8 vCPUs (AMD EPYC, Intel Xeon).", "r²SCAN+rVV10 relaxation in VASP, with the learned potential PET-MAD choosing the steps (154 atoms): 700 s on 16 vCPUs (AMD EPYC).", "r²SCAN+rVV10 single point in VASP, after a rough start in RPBE, 20 runs (154 to 163 atoms): 236 to 1,726 s each on 32 vCPUs (AMD EPYC, Intel Xeon).", "r²SCAN+rVV10 relaxation of a molecule in VASP, with the learned potential PET-MAD choosing the steps, 3 runs (3 to 10 atoms): 89 to 507 s each on 8 vCPUs (AMD EPYC, Intel Xeon).", "r²SCAN+rVV10 single point of a molecule in VASP, after a rough start in RPBE, 3 runs (3 to 10 atoms): 119 to 128 s each on 8 vCPUs (AMD EPYC, Intel Xeon).", "r²SCAN+rVV10 relaxation in VASP, with the learned potential PET-MAD choosing the steps, 16 runs (159 to 163 atoms): 394 to 1,267 s each on 32 vCPUs (AMD EPYC, Intel Xeon).", "relaxations with the learned potential PET-MAD and D3(BJ) (159 atoms): 209 s on 16 vCPUs (Intel Xeon).", "search for the step's paths with the learned potential PET-MAD and D3(BJ) (163 atoms): 29,021 s on 16 vCPUs (AMD EPYC).", "searches for saddles and their ends with a learned potential, and not DFT, 3 runs (163 atoms): 48 to 462 s each on one shared H100.", "turning groups about their bonds, with no energies: 2 s on 4 vCPUs (Intel Xeon).", "r²SCAN+rVV10 search for saddles and their ends in VASP, with the learned potential PET-MAD choosing the steps (163 atoms): 6,978 s on 32 vCPUs (AMD EPYC).", "rev-vdW-DF2 single point of a molecule in VASP, after a rough start in RPBE, 2 runs (3 to 4 atoms): 34 to 38 s each on 8 vCPUs (AMD EPYC, Intel Xeon).", "RPBE single point of a molecule in VASP, after a rough start in RPBE, 2 runs (3 to 4 atoms): 16 to 17 s each on 8 vCPUs (Intel Xeon).", "HSE06-D3(BJ) single point of a molecule in VASP, after a rough start in RPBE, 2 runs (3 to 4 atoms): 22 to 27 s each on 8 vCPUs (Intel Xeon).", "rev-vdW-DF2 single point in VASP, after a rough start in RPBE, 5 runs (159 to 163 atoms): 311 to 1,279 s each on 16 vCPUs (AMD EPYC, Intel Xeon).", "RPBE single point in VASP, after a rough start in RPBE, 5 runs (159 to 163 atoms): 161 to 1,133 s each on 16 vCPUs (AMD EPYC, Intel Xeon).", "HSE06-D3(BJ) single point in VASP, after a rough start in RPBE, 5 runs (159 to 163 atoms): 499 to 1,291 s each on 32 vCPUs (AMD EPYC, Intel Xeon).", "r²SCAN+rVV10 force constants by finite differences in VASP, 5 runs (159 to 163 atoms): 7,104 to 10,856 s each on 32 vCPUs (AMD EPYC, Intel Xeon).", "r²SCAN+rVV10 force constants by finite differences in VASP, 2 runs (3 to 4 atoms): 367 to 717 s each on 8 vCPUs (AMD EPYC)."]}